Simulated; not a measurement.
{"conductor": "Rh (fcc)", "boundary": "Σ35 (513)[11-2] symmetric tilt boundary", "disorientation_deg": 34.0, "series": ["The resistance of grain boundaries in Rh (fcc): symmetric tilt about [11-2]", "The resistance of the Σ35 (513)[11-2] symmetric tilt boundary in cubic conductors"], "method": "Landauer transmission at zero bias between two semi-infinite perfect crystals, from plane-wave PAW DFT in our DFT code, in r²SCAN, PBEsol and LAK (the meta-GGA of Lebeda, Aschebrock and Kümmel), all on one structure. The junction's potential comes from a slab of 76 atoms, with about 15 Å or more of each crystal, k-points that span 38 Å or more, a Gaussian smearing of 0.1 eV and no search for lower electronic states. The program then solved that slab again with Fermi–Dirac occupations at 300 K, on k-points that it chose for an error of 1% in the resistance (202 inequivalent ones in r²SCAN, where the table of runs counts the first run's). Each crystal's potential comes from a bulk run of its own. The plane waves fade out smoothly around 450 eV in r²SCAN, 360 eV in PBEsol and 570 eV in LAK. The conductance per area, G, is averaged over the electrons' energies at 300 K, with the atoms at rest, and is summed over 763 inequivalent k-points in r²SCAN, which the program refined. With G₁ and G₂ the perfect crystals' ballistic conductances, the specific resistance is 1/G − (1/G₁ + 1/G₂)/2, a formula that takes the arriving electrons' directions to be randomised. 1 fΩ m² is 10⁻¹⁵ Ω m².", "structure_found_by": "The clean boundary is flat, ordered and at 0 K. 1,434 trials on interatomic potentials, ranked by the learned potential PET-MAD, proposed its forms. r²SCAN relaxed the best in a periodic bicrystal, whose boundaries are about 13 Å apart, and this is the lowest that ended soundly, or the simplest that ties with it. It was then set between two perfect crystals at r²SCAN's lattice, which were held at the offset of that bicrystal's grains, and r²SCAN relaxed the 20 Å between them again, in a slab with about 7 Å or more of each.", "tests": "On 15 ordered grain boundaries in 11 conductors, 25 Å of each crystal in the slab changed the resistance by at most 0.5%. Relaxing a region about 10 Å thicker around each of those boundaries changed its resistance by at most 2%. As a second code, SIESTA with TBtrans repeated 200 of our smaller ordered boundaries in PBEsol, on the same structures and by the same formula. Of those, 95 had a guest, and 183 were drawn at random. It gave no result on 2 more. Our DFT code's whole resistance differed from SIESTA's by a median 1.3%, and by at most 20%.", "lab_check": "This method missed its lab check. As a share of what measured polycrystals show for each boundary crossed, which is itself uncertain by up to twofold, the median resistance of clean coincidence boundaries was about 90% in Al, 20% in Cu and 20% in Ni. Against less certain measurements it was about 50% in Au and 80% in Mo. Aluminium's coherent twin resisted 9 times as much as in its one measurement, in each of two programs. Earlier studies by this method missed too, as real boundaries in bulk metals resisted more than the calculated ones.", "results": {"r²SCAN": {"specific_resistance_fOhm_m2": 0.373, "conductance_per_fOhm_m2": 1.249, "perfect_crystal's_ballistic_conductance_per_fOhm_m2": 2.34, "percent_of_channels_reflected": 46.6, "program's_estimate_of_the_k_sum's_error_in_the_conductance_percent": 0.8}, "PBEsol": {"specific_resistance_fOhm_m2": 0.382, "conductance_per_fOhm_m2": 1.232, "perfect_crystal's_ballistic_conductance_per_fOhm_m2": 2.32, "percent_of_channels_reflected": 47.0, "program's_estimate_of_the_k_sum's_error_in_the_conductance_percent": 0.8}, "LAK": {"specific_resistance_fOhm_m2": 0.363, "conductance_per_fOhm_m2": 1.269, "perfect_crystal's_ballistic_conductance_per_fOhm_m2": 2.35, "percent_of_channels_reflected": 46.1, "program's_estimate_of_the_k_sum's_error_in_the_conductance_percent": 0.7}}, "range_across_methods_as_percent_of_their_mean": 4.9, "resistivity_that_one_such_boundary_across_a_line_every_10_nm_would_add_uOhm_cm": {"r²SCAN": 3.73, "PBEsol": 3.82, "LAK": 3.63}, "copper_calculated_likewise": {"boundary": "Σ35 (513)[11-2] symmetric tilt boundary", "specific_resistance_fOhm_m2": {"r²SCAN": 0.105, "PBEsol": 0.104, "LAK": 0.108}, "this_boundary's_over_that": {"r²SCAN": 3.6, "PBEsol": 3.7, "LAK": 3.4}}, "the_boundary": {"about": "In r²SCAN, for the clean boundary in the periodic bicrystal. A bond joins atoms within 3.24 Å. An atom is disturbed if its neighbours lie, as a root mean square, over a tenth of the shortest bond from their places in either grain.", "lattice_constants_A": [3.801, 3.801, 3.801], "energy_J_m2": 1.358, "excess_volume_A3_per_A2": 0.31, "repeat's_area_A2": 21.4, "the_boundary's_plane_is": "a glide plane", "disturbed_atoms_per_nm2": 37.4, "net_bonds_missing_per_nm2": 23.4, "shortest_distances_A": {"bicrystal": {"Rh–Rh": 2.5}, "bulk": {"Rh–Rh": 2.69}}}, "its_electrons": {"method": "r²SCAN", "percent_reflected_at_0.15_eV_below_the_Fermi_level_at_it_and_0.15_eV_above": [47, 47, 46], "least_and_most_Bader_charge_e": {"between_the_crystals": {"Rh": [-0.03, 0.02]}, "in_the_lower_crystal": {"Rh": 0.0}}}, "structure": {"repeat_in_the_plane_A": [[4.6548, 0.0, 0.0], [-0.7758, 4.5897, 0.0]], "lower_crystal": {"fills_the_heights_below_A": 2.726, "vectors_A": [[0.7758, -4.5897, 0.0], [4.6548, 0.0, 0.0], [2.3274, -1.1802, 0.6424]], "atoms_A": [["Rh", 2.133, 1.147, 6.259]]}, "atoms_between_A": [["Rh", 0.587, 2.46, 3.038], ["Rh", 2.915, 1.282, 3.701], ["Rh", 0.589, 0.104, 4.327], ["Rh", 2.14, 3.513, 4.981], ["Rh", -0.182, 2.338, 5.604], ["Rh", 2.135, 1.153, 6.262], ["Rh", 3.699, 4.567, 6.9], ["Rh", 1.358, 3.384, 7.552], ["Rh", 3.691, 2.202, 8.161], ["Rh", 1.355, 1.022, 8.856], ["Rh", 2.93, 4.433, 9.445], ["Rh", 0.545, 3.248, 10.158], ["Rh", 2.938, 2.068, 10.671], ["Rh", 0.559, 0.923, 11.569], ["Rh", 2.105, 4.313, 11.904], ["Rh", 2.493, 2.018, 13.134], ["Rh", 0.171, 3.218, 13.468], ["Rh", 2.55, 4.362, 14.366], ["Rh", 0.932, 0.953, 14.88], ["Rh", 3.317, 2.139, 15.593], ["Rh", 0.967, 3.317, 16.181], ["Rh", 3.303, 4.497, 16.877], ["Rh", 1.746, 1.089, 17.485], ["Rh", 4.087, 2.272, 18.138], ["Rh", 1.747, 3.448, 18.775], ["Rh", 0.206, 0.043, 19.433], ["Rh", 2.528, 1.219, 20.056], ["Rh", 0.201, 2.399, 20.711], ["Rh", 2.527, 3.577, 21.336], ["Rh", 0.975, 0.166, 21.999]], "upper_crystal": {"fills_the_heights_above_A": 22.311, "vectors_A": [[-0.7758, 4.5897, 0.0], [-4.6548, 0.0, 0.0], [-2.3274, 1.1802, 0.6424]], "atoms_A": [["Rh", 1.746, 3.442, 18.778]]}}, "run_times": ["r²SCAN relaxation between two leads, in our DFT code (52 atoms): 10 s on one H200.", "r²SCAN transmission in our DFT code (76 atoms): 148 s on one H200.", "PBEsol transmission in our DFT code (76 atoms): 122 s on one H200.", "LAK transmission in our DFT code (76 atoms): 224 s on one H200."]}